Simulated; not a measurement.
{"formula": "Rb5KTe3", "space_group": "C2/c", "property": "relaxed structure and formation energy", "method": {"name": "r²SCAN+rVV10", "program": "dft"}, "notes": ["A learned potential took the relaxation's first steps, and DFT finished it. No distortion of lower symmetry was looked for, except any that an order of spins or orbitals brings, so the crystal may be unstable against one.", "The values with spin–orbit coupling rest on a further run, with no atom moved. All the others leave it out.", "The hull is built from a list of measured and predicted phases of these elements, in the same method. Most of those were relaxed by a learned potential and then loosely by DFT, which in a few left the potential's cell as it was.", "A label such as Rb1 counts that element's sites, in the structure's order.", "The formation energy is relative to bcc Rb, bcc K and trigonal Te.", "Our list of phases has no other structure of this formula, so none was compared.", "The gap in r²SCAN+rVV10 is typically 20 to 30% too narrow, by our tests.", "With spin–orbit coupling a gap in r²SCAN+rVV10 is usually too narrow, so it needn't be nearer the real one than the gap without."], "values": {"formation_energy_eV_per_atom": -1.189, "energy_above_hull_meV_per_atom": 18, "cohesive_energy_eV_per_atom": 2.59, "band_gap_eV": 2.22, "gap_is_direct": false, "least_direct_gap_eV": 2.25, "density_g_per_cm3": 3.15, "volume_Å3_per_atom": 49.74, "magnetic_order": "none", "formation_energy_with_spin_orbit_eV_per_atom": -1.185, "band_gap_with_spin_orbit_eV": 2.06, "least_direct_gap_with_spin_orbit_eV": 2.07, "dimensions_of_bonding": 3, "is_polar": false, "nearest_neighbours_Å": {"K–Te": 3.59, "Rb–Te": 3.62}, "neighbours": {"Rb1": "4 Te (2 at 3.63 and 2 at 3.66 Å) [RbTe₄ tetrahedron]", "Rb2": "4 Te (1 at 3.62, 1 at 3.65 and 2 at 3.66 Å) [RbTe₄ tetrahedron]", "Rb3": "4 Te (2 at 3.64, 1 at 3.68 and 1 at 3.70 Å) [RbTe₄ tetrahedron]", "K": "4 Te (2 at 3.59 and 2 at 3.63 Å) [KTe₄ tetrahedron]", "Te1": "2 K at 3.63 Å and 6 Rb (2 at 3.64, 2 at 3.65 and 2 at 3.66 Å) [TeK₂Rb₆ cube]", "Te2": "1 K at 3.59 Å and 7 Rb at 3.62 to 3.70 Å [TeKRb₇ cube]"}, "lowest_mixture_of_other_formulas": [{"formula": "Rb2Te", "space_group": "Pnma", "share_of_atoms": 0.667, "formation_energy_eV_per_atom": -1.198, "structure_is_from": "the Materials Project"}, {"formula": "RbKTe", "space_group": "Pnma", "share_of_atoms": 0.333, "formation_energy_eV_per_atom": -1.225, "structure_is_by_analogy": true}], "energy_above_that_mixture_meV_per_atom": 18}, "structure": {"cell": {"a": 18.83, "b": 8.419, "c": 11.905, "beta": 108.42}, "sites": [["Rb", "4e", 0, 0.2525, 0.25], ["Rb", "8f", 0.1662, 0.2512, 0.0846], ["Rb", "8f", 0.1673, 0.2473, 0.5822], ["K", "4e", 0, 0.7542, 0.25], ["Te", "4a", 0, 0, 0], ["Te", "8f", 0.164, 0.493, 0.8319]], "relaxed_in": "r²SCAN+rVV10", "before_relaxation": {"source": "a calculated one from the Alexandria database", "space_group": "C2/c", "cell": {"a": 19.106, "b": 8.527, "c": 12.078, "beta": 108.42}, "sites": [["Rb", "4e", 0, 0.2527, 0.25], ["Rb", "8f", 0.1659, 0.2513, 0.0837], ["Rb", "8f", 0.1669, 0.2475, 0.5828], ["K", "4e", 0, 0.7544, 0.25], ["Te", "4a", 0, 0, 0], ["Te", "8f", 0.1641, 0.4936, 0.832]]}}, "notes_on_the_results": {"notes": ["The relaxed crystal is itself among the listed phases, one from Alexandria.", "No moments survive from a start with parallel spins.", "The band gap is indirect, from the zone-boundary point k = (1, 0, 0) to Γ. The least direct gap lies at Γ. Here k is in the reciprocal axes of the conventional cell."], "on_the_method": {"known_error": "On compounds with a large volume per atom in our tests, it missed measured formation enthalpies by 0.06 eV per atom and volumes by 1.7% on average. Its competing phases and elements may have used any of our builds. Put on one zero, their energies agreed within 0.13 meV per atom in nine of ten, but about one magnetic run in fifty ended in another state."}}, "run_times": {"relaxation_and_ground_state": ["The learned potential PET-MAD, first guess at the structure, which DFT may not use (18 atoms): 13 s on 4 vCPUs (AMD EPYC).", "r²SCAN+rVV10 single point (18 atoms, 15 k-points, spin-polarised): 14 s on 16 vCPUs (Intel Xeon).", "r²SCAN+rVV10 single point (18 atoms, 15 k-points): 28 s on 4 vCPUs (Intel Xeon).", "r²SCAN+rVV10 relaxation, 2 runs (18 atoms): 15 s (15 k-points, 4 steps) and 26 s (50 k-points, 2 steps) on 16 vCPUs (Intel Xeon).", "r²SCAN+rVV10 single point with band energies, 2 runs (18 atoms, 15 k-points): 16 s (bands at 11 k-points) and 33 s (bands at 51 k-points) on 16 vCPUs (Intel Xeon).", "r²SCAN+rVV10+SOC single point with band energies, 2 runs (18 atoms, 15 k-points): 29 s (bands at 9 k-points) and 55 s (with a search for the band edges over many further k-points) on 16 vCPUs (Intel Xeon).", "Together these used 53 vCPU-minutes."]}}